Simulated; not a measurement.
{"material": "amorphous SiO₂/largely crystalline HfO₂ with an oxide layer of 50% Gd and 50% Nb", "family": "dipole layers between amorphous silica and largely crystalline hafnia", "design": {"dopant": "Nb", "codopant": "Gd", "share": 50}, "added_cations_1e14_per_cm2": {"Gd": 3.63, "Nb": 3.63}, "method": "Learned potentials made this structure. NEP89 quenched the two films, and PET-MAD relaxed them, and then, with every mass set to 25 u, melted the middle of the stack at 5000 K, held it at 3200 K for 4.5 ps, cooled it to 1400 K in 9 ps and then to 100 K, and relaxed it. r²SCAN in VASP at 420 eV (PAW, Γ point, dipole correction) then relaxed it for up to 12 steps, towards 0.12 eV/Å. Atoms tagged 0 stayed where the potentials put them, and those tagged 2 moved as one body. A threshold shift is the vacuum step of a blank, which is the same stack with a layer of HfO₂, less this stack's. The learned potential is poor for open 4f shells, so it melted Y in place of Gd, and only the DFT relaxation tells the two apart. There Gd is trivalent, with its 4f electrons held in the core, so their levels are left out of the gap. Our DFT code has no PAW file of Eu, Gd or Yb with 4f in the core, so VASP calculated these cells. The undoped ones are our DFT code's.", "check_against_measurements": "This method missed its check: for six elements, differences between mean shifts were 0.32 V off, where 0.25 was allowed and predicting no change gives 0.44. That supports a large change's direction, and not its size. The other quantities are unchecked. Measured with Gd alone, in other stacks: about −0.35 V from a cap of unknown dose, though +0.11 V without the gate's silicon overlayer (Caraveo-Frescas et al., Applied Physics Letters, 2012). No measured shift was compared for Nb.", "limits": "There is no silicon channel, gate metal or fixed charge, and the layer was put at the interface by hand. The potentials have no explicit long-range electrostatics. PET-MAD's energies favour large dipoles more than r²SCAN's do, so it probably exaggerates differences between layers. The slab's free faces can set its gap. The melt's height is fixed by an assumed volume for each oxide, which the added thickness mostly repeats.", "note": "This is one small glass. Its step scatters from glass to glass by 0.6 to 1.2 V, depending on the layer, so only the mean of many is a prediction. A state's shares are of its weight inside VASP's PAW spheres, and another division would give other shares.", "zero_of_the_shifts": "The blank only adds HfO₂ to HfO₂, which should shift nothing, yet its vacuum step lies 0.26 ± 0.05 V from that of the stack with no layer, for an unknown cause. So the zero of these shifts is unsure by about that much, and those from the blank were mostly more negative than the measured ones. This layer's mean shift is negative from the blank and positive from the stack with no layer, so the calculation doesn't show which way it moves a threshold.", "threshold_shift_of_all_cells_V": {"mean": -0.213, "standard_error": 0.074, "cells": 127, "mean_from_the_stack_with_no_layer": 0.05}, "r2SCAN": {"vacuum_step_hafnia_less_silica_eV": -2.299, "slab_gap_eV": 3.297, "highest_filled_state_shares": {"O": 0.93, "Si": 0.01, "Hf": 0.0, "Nb": 0.01, "Gd": 0.05}, "lowest_empty_state_shares": {"O": 0.19, "Si": 0.0, "Hf": 0.66, "Nb": 0.14, "Gd": 0.0}, "threshold_shift_V": 0.624, "largest_force_left_eV_per_angstrom": 0.115, "dopants": {"Gd": {"effective_coordination_number": 4.88, "oxygen_bond_angstrom": 2.238, "share_of_its_oxygens_on_Si": 0.45, "share_of_its_oxygens_on_Hf": 0.45}, "Nb": {"effective_coordination_number": 4.68, "oxygen_bond_angstrom": 1.937, "share_of_its_oxygens_on_Si": 0.3, "share_of_its_oxygens_on_Hf": 0.6}}, "Si_O_Si_bridges": 41, "oxygens_on_one_Si": 14, "O_O_bonds": 0}, "structure_from_the_learned_potentials": {"cell_angstrom": [10.5, 10.5, 30.0], "elements": "O O O Si O O O Si Si Si O O O O Si O O O O O O O O O O Si Si O O O Si Si O Si O O Si O O O Si Si Si O Si O O Si O O O O O O O O Si O Si O O Si Si O Si O Si Si O Si O O O Hf O O Hf O O Hf O O O Hf O O Hf Hf Hf O O Hf Hf O O O Hf Hf O O O O O O O Hf O Hf Hf Hf O O O O O O O Hf O O Hf O O Hf O Hf O O O Hf Hf O Hf O O O O O O O O Hf Hf O O O O Nb O O Nb O O Gd Nb O O O Gd O O O O O Gd Nb O Gd", "tags": "100111011010110110000010100110101110001000001010011100100010110000110111221221111112122221112211212222122111121212221111221121111111212112222121111111111111111111111111", "positions_angstrom": [[8.419, 5.325, 14.9], [8.244, 7.063, 5.3], [1.873, 1.411, 7.119], [2.447, 2.628, 11.235], [9.424, 4.196, 9.536], [1.819, 6.173, 10.385], [1.326, 9.439, 7.388], [8.064, 6.593, 11.022], [10.086, 2.712, 9.762], [7.905, 9.722, 8.596], [6.174, 0.173, 15.004], [9.821, 8.393, 6.578], [9.629, 7.044, 10.956], [3.52, 3.703, 10.653], [4.308, 3.884, 6.509], [2.534, 9.316, 12.461], [3.377, 2.435, 17.537], [9.495, 9.501, 8.925], [7.973, 9.884, 5.385], [5.726, 4.216, 5.785], [7.394, 2.097, 5.652], [3.8, 10.243, 7.614], [7.971, 8.798, 14.303], [7.485, 3.846, 7.702], [7.573, 5.91, 9.614], [7.238, 3.66, 6.089], [0.405, 1.994, 6.869], [1.098, 2.697, 10.351], [5.976, 3.005, 10.074], [1.698, 5.361, 7.855], [4.482, 4.233, 15.066], [2.68, 9.256, 8.236], [2.045, 1.495, 14.832], [3.182, 10.025, 11.181], [6.765, 10.297, 12.392], [7.784, 0.582, 7.715], [1.443, 4.853, 6.325], [3.001, 4.612, 5.814], [7.857, 5.726, 12.381], [8.394, 4.509, 5.31], [8.338, 4.94, 8.56], [3.43, 1.327, 7.509], [1.965, 6.646, 8.794], [0.536, 7.417, 8.852], [6.292, 9.273, 11.169], [4.382, 4.26, 8.113], [9.108, 1.825, 10.647], [0.031, 8.687, 7.981], [7.431, 8.528, 7.557], [2.41, 9.639, 9.796], [5.407, 2.958, 15.055], [6.998, 7.833, 11.216], [0.649, 3.451, 6.232], [0.347, 5.81, 5.522], [6.998, 10.035, 9.894], [4.195, 2.248, 6.422], [9.213, 5.822, 5.837], [9.158, 5.789, 7.464], [1.706, 2.987, 14.25], [9.852, 1.128, 5.988], [10.034, 6.011, 16.973], [1.624, 8.47, 13.499], [8.248, 0.815, 6.161], [3.086, 7.684, 8.176], [8.273, 8.459, 6.142], [10.147, 2.132, 8.264], [0.547, 6.332, 11.454], [4.532, 3.284, 9.451], [3.798, 1.894, 8.981], [6.535, 9.584, 13.947], [10.468, 4.935, 12.079], [4.709, 9.454, 10.976], [9.185, 1.053, 22.424], [5.261, 9.89, 23.125], [6.562, 6.409, 16.61], [3.987, 2.747, 24.322], [5.46, 6.21, 22.812], [9.316, 7.763, 19.163], [9.419, 7.908, 21.932], [2.179, 4.23, 20.613], [3.318, 2.536, 20.21], [2.081, 6.317, 17.28], [8.895, 5.134, 19.177], [2.881, 7.773, 24.069], [3.584, 10.198, 19.852], [1.093, 4.423, 22.629], [5.354, 2.677, 22.782], [7.814, 1.01, 23.96], [0.423, 6.419, 22.612], [1.014, 2.895, 16.733], [2.166, 3.107, 12.735], [7.355, 1.008, 19.58], [2.64, 4.426, 23.932], [3.442, 9.728, 24.517], [8.971, 4.016, 22.124], [7.244, 6.691, 21.757], [0.022, 2.621, 22.889], [2.056, 0.896, 20.381], [6.06, 8.159, 23.614], [6.909, 5.998, 24.309], [3.847, 4.33, 22.286], [6.375, 4.396, 22.405], [8.395, 3.402, 16.911], [8.775, 9.531, 23.922], [1.186, 8.368, 23.159], [8.248, 5.32, 17.06], [0.922, 2.575, 20.961], [2.389, 8.396, 16.846], [7.632, 4.216, 20.47], [8.036, 7.632, 23.484], [1.131, 0.997, 18.607], [9.183, 2.68, 24.442], [6.32, 9.886, 18.584], [1.51, 2.756, 24.494], [1.611, 6.182, 24.373], [1.165, 0.764, 22.954], [5.941, 9.212, 21.114], [7.783, 8.066, 20.338], [6.127, 7.277, 19.415], [4.398, 4.76, 16.664], [10.272, 9.86, 22.361], [3.914, 7.8, 22.411], [1.14, 7.14, 12.717], [2.378, 4.32, 17.218], [6.198, 0.067, 24.7], [5.149, 6.136, 18.004], [1.137, 8.341, 18.433], [8.533, 2.572, 20.008], [1.092, 4.362, 18.885], [0.371, 6.441, 18.692], [4.835, 3.047, 18.921], [3.64, 4.852, 19.113], [7.947, 4.324, 23.807], [1.159, 6.145, 20.739], [6.478, 0.949, 22.395], [6.29, 4.626, 18.856], [6.184, 1.846, 18.085], [6.708, 2.763, 24.29], [9.339, 6.056, 23.82], [3.864, 0.951, 22.446], [4.066, 6.038, 24.331], [10.058, 9.695, 18.553], [2.74, 1.146, 24.093], [6.013, 2.653, 20.584], [0.169, 3.497, 14.319], [5.55, 8.376, 13.633], [9.08, 8.948, 16.908], [4.984, 9.056, 19.424], [3.335, 10.237, 16.918], [0.29, 9.322, 13.887], [9.204, 4.389, 13.451], [8.833, 0.843, 18.182], [8.061, 3.026, 13.107], [9.984, 2.779, 18.31], [2.088, 1.09, 16.702], [0.612, 9.97, 20.582], [4.085, 7.902, 18.044], [0.792, 10.061, 16.535], [6.996, 1.844, 15.994], [2.772, 4.002, 15.056], [4.897, 5.406, 14.102], [2.348, 8.115, 14.899], [8.5, 9.939, 20.32], [8.947, 0.863, 15.198], [7.213, 1.91, 11.404], [9.478, 9.671, 15.241], [3.088, 1.125, 11.396], [6.618, 6.6, 14.174]]}, "structure_after_r2SCAN": {"cell_angstrom": [10.5, 10.5, 30.0], "elements": "O O O Si O O O Si Si Si O O O O Si O O O O O O O O O O Si Si O O O Si Si O Si O O Si O O O Si Si Si O Si O O Si O O O O O O O O Si O Si O O Si Si O Si O Si Si O Si O O O Hf O O Hf O O Hf O O O Hf O O Hf Hf Hf O O Hf Hf O O O Hf Hf O O O O O O O Hf O Hf Hf Hf O O O O O O O Hf O O Hf O O Hf O Hf O O O Hf Hf O Hf O O O O O O O O Hf Hf O O O O Nb O O Nb O O Gd Nb O O O Gd O O O O O Gd Nb O Gd", "tags": "100111011010110110000010100110101110001000001010011100100010110000110111221221111112122221112211212222122111121212221111221121111111212112222121111111111111111111111111", "positions_angstrom": [[8.446, 5.457, 14.906], [8.244, 7.063, 5.3], [1.873, 1.411, 7.119], [2.431, 2.638, 11.231], [9.413, 4.197, 9.543], [1.819, 6.196, 10.392], [1.326, 9.439, 7.388], [8.055, 6.602, 11.012], [10.067, 2.706, 9.76], [7.905, 9.722, 8.596], [6.127, 0.336, 14.947], [9.821, 8.393, 6.578], [9.615, 7.069, 10.973], [3.495, 3.712, 10.636], [4.308, 3.884, 6.509], [2.525, 9.34, 12.47], [3.374, 2.584, 17.545], [9.495, 9.501, 8.925], [7.973, 9.884, 5.385], [5.726, 4.216, 5.785], [7.394, 2.097, 5.652], [3.8, 10.243, 7.614], [7.908, 8.904, 14.34], [7.485, 3.846, 7.702], [7.572, 5.938, 9.6], [7.238, 3.66, 6.089], [0.405, 1.994, 6.869], [1.066, 2.691, 10.378], [5.969, 3.044, 10.068], [1.698, 5.361, 7.855], [4.424, 4.385, 15.049], [2.68, 9.256, 8.236], [2.038, 1.573, 14.852], [3.169, 10.037, 11.182], [6.744, 10.308, 12.384], [7.784, 0.582, 7.715], [1.443, 4.853, 6.325], [3.001, 4.612, 5.814], [7.842, 5.695, 12.346], [8.394, 4.509, 5.31], [8.338, 4.94, 8.56], [3.43, 1.327, 7.509], [1.965, 6.646, 8.794], [0.536, 7.417, 8.852], [6.274, 9.273, 11.175], [4.382, 4.26, 8.113], [9.073, 1.833, 10.649], [0.031, 8.687, 7.981], [7.431, 8.528, 7.557], [2.406, 9.638, 9.8], [5.384, 3.134, 15.085], [6.971, 7.821, 11.296], [0.649, 3.451, 6.232], [0.347, 5.81, 5.522], [6.997, 9.99, 9.895], [4.195, 2.248, 6.422], [9.213, 5.822, 5.837], [9.158, 5.789, 7.464], [1.704, 3.055, 14.246], [9.852, 1.128, 5.988], [9.991, 6.208, 17.0], [1.587, 8.516, 13.495], [8.248, 0.815, 6.161], [3.086, 7.684, 8.176], [8.273, 8.459, 6.142], [10.147, 2.132, 8.264], [0.546, 6.357, 11.454], [4.521, 3.292, 9.447], [3.798, 1.894, 8.981], [6.475, 9.68, 13.96], [10.478, 4.95, 12.066], [4.694, 9.457, 10.984], [9.071, 1.176, 22.404], [5.148, 10.013, 23.105], [6.521, 6.489, 16.581], [3.874, 2.87, 24.303], [5.347, 6.333, 22.792], [9.302, 7.912, 19.206], [9.313, 8.028, 21.935], [2.1, 4.349, 20.601], [3.212, 2.66, 20.2], [2.016, 6.443, 17.305], [8.821, 5.293, 19.197], [2.767, 7.896, 24.049], [3.485, 10.318, 19.905], [0.979, 4.546, 22.61], [5.241, 2.8, 22.762], [7.701, 1.133, 23.941], [0.31, 6.542, 22.592], [0.998, 3.015, 16.754], [2.171, 3.127, 12.735], [7.308, 1.151, 19.596], [2.527, 4.549, 23.912], [3.328, 9.85, 24.498], [8.872, 4.152, 22.128], [7.131, 6.81, 21.74], [-0.091, 2.744, 22.869], [1.988, 1.018, 20.43], [5.946, 8.281, 23.594], [6.796, 6.121, 24.29], [3.733, 4.453, 22.267], [6.261, 4.519, 22.385], [8.397, 3.559, 16.937], [8.661, 9.654, 23.903], [1.073, 8.491, 23.14], [8.234, 5.47, 17.026], [0.821, 2.709, 20.953], [2.335, 8.498, 16.855], [7.543, 4.378, 20.461], [7.922, 7.755, 23.464], [1.112, 1.105, 18.631], [9.07, 2.803, 24.422], [6.244, 10.093, 18.577], [1.396, 2.879, 24.475], [1.497, 6.304, 24.353], [1.051, 0.887, 22.934], [5.844, 9.3, 21.109], [7.725, 8.181, 20.326], [6.12, 7.43, 19.344], [4.317, 4.96, 16.626], [10.158, 9.983, 22.341], [3.801, 7.923, 22.391], [1.119, 7.171, 12.728], [2.34, 4.457, 17.21], [6.085, 0.19, 24.68], [5.128, 6.254, 17.983], [1.11, 8.477, 18.458], [8.425, 2.737, 20.031], [1.057, 4.521, 18.879], [0.343, 6.59, 18.706], [4.777, 3.176, 18.952], [3.597, 4.97, 19.107], [7.833, 4.447, 23.788], [1.087, 6.269, 20.751], [6.364, 1.072, 22.376], [6.209, 4.756, 18.885], [6.179, 2.041, 18.117], [6.595, 2.886, 24.271], [9.226, 6.179, 23.8], [3.751, 1.074, 22.427], [3.952, 6.161, 24.311], [10.023, 9.81, 18.56], [2.626, 1.269, 24.073], [5.906, 2.778, 20.615], [0.172, 3.562, 14.344], [5.467, 8.482, 13.693], [9.017, 9.094, 16.948], [4.898, 9.197, 19.378], [3.328, 10.312, 17.008], [0.246, 9.373, 13.852], [9.193, 4.442, 13.461], [8.812, 0.968, 18.254], [8.035, 3.041, 13.2], [9.952, 2.916, 18.372], [2.078, 1.201, 16.745], [0.509, 10.12, 20.587], [4.034, 7.978, 18.017], [0.768, 10.143, 16.545], [6.981, 1.988, 15.998], [2.737, 4.093, 15.058], [4.818, 5.516, 14.03], [2.29, 8.196, 14.918], [8.384, 10.055, 20.367], [8.949, 0.998, 15.197], [7.179, 1.949, 11.456], [9.46, 9.783, 15.242], [3.08, 1.138, 11.391], [6.581, 6.679, 14.099]]}, "run_times": ["melt and quench of 2 cells with the learned potential PET-MAD, 64 runs (168 atoms): 2,176 to 6,065 s each on 4 vCPUs (AMD EPYC, Intel Xeon).", "r²SCAN relaxation in VASP, 128 runs (168 atoms): 936 to 8,833 s each on 16 vCPUs (AMD EPYC, Intel Xeon).", "HSE06 single point in VASP, 4 runs (168 atoms): 1,689 to 2,091 s each on 16 vCPUs (AMD EPYC)."]}